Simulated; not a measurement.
{"formula": "La6MgGe2", "space_group": "Immm", "property": "plasma frequency and Fermi velocity", "method": {"name": "r²SCAN", "program": "The DFT code and BoltzTraP2 26.3.1", "known_error": "In our tests on 28 metals, its plasma frequencies missed the measured ones by 13% in the median and were mostly too high, most of all in the magnets Fe and FeSn, at 1.7 and 2.6 times the measured."}, "notes": ["BoltzTraP2 interpolated the bands from 1166 irreducible k-points. The sums over the Fermi surface are at 300 K, without spin–orbit coupling. The plasma frequency is Drude's, unscreened. All electrons are taken to have one mean free path λ, which isn't calculated. Correlations that make electrons heavier are left out.", "These are the figures of the magnetic order that is given, and can change much with that order."], "caution": "The crystal's structure or ground state is in some doubt; see the notes after the results.", "values": {"plasma_frequency_eV": 1.51, "rms_fermi_velocity_1e5_m_per_s": 1.9, "resistivity_times_mean_free_path_1e-16_ohm_m2": 45.4, "lowest_plasma_frequency_eV": 1.35, "highest_plasma_frequency_eV": 1.74, "resistivity_times_mean_free_path_along_best_axis_1e-16_ohm_m2": 35.9, "resistivity_times_mean_free_path_along_worst_axis_1e-16_ohm_m2": 55.6, "spin_polarisation_of_current_percent": 9}, "structure": {"cell": {"a": 10.323, "b": 10.533, "c": 10.777}, "sites": [["La", "8l", 0, 0.2008, 0.2568], ["La", "8m", 0.3036, 0, 0.3329], ["La", "8n", 0.2752, 0.173, 0], ["Mg", "2a", 0, 0, 0], ["Mg", "2c", 0.5, 0.5, 0], ["Ge", "4g", 0, 0.3289, 0], ["Ge", "4j", 0.5, 0, 0.1179]], "relaxed_in": "r²SCAN", "starting_structure": "a calculated one from the Alexandria database"}, "ground_state": {"method": "r²SCAN", "program": "dft", "energy_above_hull_meV_per_atom": 60, "magnetic_order": "ferromagnetic"}, "notes_on_the_results": {"notes": ["The plasma frequency is 1.74 eV along b, 1.40 along c and 1.35 along a, with a root mean square of 1.51.", "The resistivity times λ is 35.9 × 10⁻¹⁶ Ω m² along b, 49.4 along c and 55.6 along a, with a harmonic mean of 45.4.", "The mean plasma frequency is 1.11 eV for the majority spin and 1.02 eV for the minority spin, which add in squares. In these sums the two spins have 0.37 and 0.41 states per eV and atom, with root-mean-square velocities of 2.03 and 1.77 × 10⁵ m/s. With one relaxation time, the current's spin polarisation is 9%, in favour of the majority spin.", "The remaining notes are on the crystal's structure and ground state.", "DFT often gives a metal weak moments that the real one lacks, so this one's may not be real."]}, "run_times": {"this_property": ["r²SCAN single point with band energies, 10 runs (18 atoms, 192 k-points, spin-polarised): from 2.0 min (bands at 74 k-points) to 12 min (bands at 320 k-points) on 16 vCPUs, summing to 57 min.", "BoltzTraP2, band interpolation and Boltzmann transport, 5 runs (18 atoms): from 3 s (26 bands, 74 irreducible k-points) to 15 s (26 bands, 1,166 irreducible k-points) on 4 vCPUs (AMD EPYC), summing to 33 s.", "Together these used 15 vCPU-hours."]}}